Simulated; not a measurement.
{"material": "amorphous AlGaO₃ on InGaAs₂", "family": "amorphous insulators on silicon, germanium and other cubic channels", "design": {"channel": "InGaAs2", "host": "Ga", "guest": "Al", "share": 0.5, "nitrogen": 0}, "what": "one periodic stack of amorphous AlGaO₃ and InGaAs₂(001), with two interfaces", "formula": "Al34Ga58In24As40O114", "method": "A stack is periodic, with two abrupt interfaces on InGaAs₂(001), and has no native oxide, interlayer, hydrogen or fixed charge. Both of the channel's faces end in Ga and In. The insulator has just enough extra anions to take the electrons of the faces' cut bonds. The channel is an unstrained, ordered cell of eight atoms, and not a random alloy. The insulator was melted and quenched between the faces by the learned potential PET-MAD, with every mass set to 25 u, under restraints that keep the channel whole, its back bonds free of anions, the anions apart and the film unpolarised. Then r²SCAN relaxed it for up to about eight steps at one k-point, with the channel's inner planes held, and lined up the two sides by the potentials at their atoms. The insulator's edges are medians over 6 cells of the glass alone, which PET-MAD quenched and r²SCAN relaxed. They are from PBE0 with 1/ε∞ of exact exchange, in one snapshot of PET-MAD's zero-point and 300 K vibrations. The channel's edges are HSE06's at r²SCAN's lattice, with the valence edge raised as spin–orbit coupling raises r²SCAN's. The code is our DFT code, but for the channel's lattice and spin–orbit shift and the glass's ε∞, which are VASP's.", "check_against_measurements": {"summary": "This method failed its check, against internal photoemission from one group on 12 channels and photoemission from seven groups on silicon. Between channels, a change in the insulator's conduction edge over the channel's valence edge was 0.68 eV off (root mean square), where 0.5 was allowed and predicting no change gives 0.70. A change of insulator was 0.69 eV off for electrons, against 0.64, and 0.87 for holes, against 0.92. Without silica, both were about twice as far off as predicting no change. Against internal photoemission, the conduction edges of insulators other than silica lay 0.5 eV too low on silicon, on average, and 0.5 eV too high on germanium. Barriers for holes were 0.7 eV too high on average, and Al₂O₃'s and HfO₂'s on silicon 0.9 to 2.3 eV too high. Nine of the alloy channels weren't compared, SiGe among them. The channel's gap, which the barrier for electrons subtracts, is unchecked, as are the density, the permittivity and the bonds.", "properties": {}}, "caveats": ["The potential feels no long-range field, and it sets where the ions near the interface end up, and so the interface's dipole. Melting eight pairs again in r²SCAN moved their mean barriers by up to 0.7 eV, and the standard errors leave that out.", "A stack has a gap if r²SCAN gives it over 0.3 eV at its one k-point. The others are averaged in, and the mean is unsound if they are the majority.", "By our own rule, a cell is partly crystallised if its cations' strongest Bragg peak is over half a perfect crystal's. Glassy ones have 0.15 to 0.4 of it, and some lie between.", "The hybrid's gaps of these glasses can miss those of real films by about 2 eV either way. Silica's is 9.9 eV against a measured 8.9 (Afanas'ev and Stesmans, 2000)."], "against_photoemission": "This very pair wasn't compared. In the check's Al₂O₃ on InGaAs₂, the insulator's conduction edge over the channel's valence edge is 0.27 eV below one group's measured value, and the barrier for holes is 1.33 eV above what follows from that group's gap of the insulator. This design may miss by another amount.", "this_stack": {"electron_barrier_ev": 1.406, "hole_barrier_ev": 3.901, "r2scan_gap_at_one_k_point_ev": 1.417}, "mean_of_all_stacks": {"electron_barrier_ev": 1.327, "hole_barrier_ev": 3.98, "percent_with_a_gap": 100.0}, "partly_crystallised": false, "strongest_bragg_peak_of_the_cations": 0.16, "mean_atom_of_the_channel_faces": {"bonds_to_insulator_anions": 2.25, "bonds_to_insulator_cations": 0.25, "bonds_along_the_face": 0.0, "share_with_under_four_bonds": 0.062}, "largest_force_left_ev_angstrom": 0.045, "quench_ps": 13.8, "structure_from_learned_potential": {"lattice_angstrom": [[11.782, 0.0, 0.0], [0.0, 11.782, 0.0], [0.0, 0.0, 32.549]], "sites_fractional": [["Ga", 0.0168, 0.9983, 0.4396], ["In", 0.2323, 0.2306, 0.4565], ["Ga", 0.0193, 0.5071, 0.4593], ["In", 0.2655, 0.7543, 0.4713], ["Ga", 0.4939, 0.9704, 0.4506], ["In", 0.7778, 0.2844, 0.4525], ["Ga", 0.483, 0.4901, 0.4322], ["In", 0.7917, 0.8007, 0.456], ["As", 0.1215, 0.3752, 0.4082], ["As", 0.3901, 0.1251, 0.4122], ["As", 0.1365, 0.8581, 0.4068], ["As", 0.3769, 0.6454, 0.4054], ["As", 0.6285, 0.3738, 0.4026], ["As", 0.8863, 0.1333, 0.4063], ["As", 0.6262, 0.8701, 0.4068], ["As", 0.8982, 0.6372, 0.4136], ["Ga", 0.0051, 0.2577, 0.3619], ["In", 0.2559, 0.0024, 0.3636], ["Ga", 0.0065, 0.7521, 0.3627], ["In", 0.2514, 0.502, 0.3624], ["Ga", 0.4994, 0.2465, 0.3623], ["In", 0.7519, 0.0051, 0.3617], ["Ga", 0.5028, 0.7516, 0.3605], ["In", 0.7639, 0.5145, 0.3632], ["As", 0.1151, 0.125, 0.3167], ["As", 0.385, 0.375, 0.3167], ["As", 0.1151, 0.625, 0.3167], ["As", 0.385, 0.875, 0.3167], ["As", 0.6151, 0.125, 0.3167], ["As", 0.885, 0.375, 0.3167], ["As", 0.6151, 0.625, 0.3167], ["As", 0.885, 0.875, 0.3167], ["Ga", 0.0, 0.0, 0.2715], ["In", 0.25, 0.25, 0.2715], ["Ga", 0.0, 0.5, 0.2715], ["In", 0.25, 0.75, 0.2715], ["Ga", 0.5, 0.0, 0.2715], ["In", 0.75, 0.25, 0.2715], ["Ga", 0.5, 0.5, 0.2715], ["In", 0.75, 0.75, 0.2715], ["As", 0.1151, 0.375, 0.2262], ["As", 0.385, 0.125, 0.2262], ["As", 0.1151, 0.875, 0.2262], ["As", 0.385, 0.625, 0.2262], ["As", 0.6151, 0.375, 0.2262], ["As", 0.885, 0.125, 0.2262], ["As", 0.6151, 0.875, 0.2262], ["As", 0.885, 0.625, 0.2262], ["Ga", 0.0, 0.25, 0.181], ["In", 0.25, 0.0, 0.181], ["Ga", 0.0, 0.75, 0.181], ["In", 0.25, 0.5, 0.181], ["Ga", 0.5, 0.25, 0.181], ["In", 0.75, 0.0, 0.181], ["Ga", 0.5, 0.75, 0.181], ["In", 0.75, 0.5, 0.181], ["As", 0.1151, 0.125, 0.1357], ["As", 0.385, 0.375, 0.1357], ["As", 0.1151, 0.625, 0.1357], ["As", 0.385, 0.875, 0.1357], ["As", 0.6151, 0.125, 0.1357], ["As", 0.885, 0.375, 0.1357], ["As", 0.6151, 0.625, 0.1357], ["As", 0.885, 0.875, 0.1357], ["Ga", 0.9912, 0.0128, 0.0883], ["In", 0.2543, 0.2456, 0.0894], ["Ga", 0.0013, 0.5045, 0.0895], ["In", 0.2468, 0.7494, 0.0901], ["Ga", 0.4963, 0.0079, 0.09], ["In", 0.7533, 0.2471, 0.0888], ["Ga", 0.5013, 0.5001, 0.09], ["In", 0.7452, 0.7542, 0.0904], ["As", 0.121, 0.3767, 0.0475], ["As", 0.3968, 0.1367, 0.0389], ["As", 0.1148, 0.8865, 0.048], ["As", 0.387, 0.6263, 0.046], ["As", 0.6258, 0.3818, 0.043], ["As", 0.8814, 0.1354, 0.0379], ["As", 0.6065, 0.8808, 0.0475], ["As", 0.8882, 0.6412, 0.0443], ["Ga", 0.0193, 0.2728, 0.9934], ["In", 0.25, 0.0054, 0.002], ["Ga", 0.9808, 0.7934, 0.0015], ["In", 0.2787, 0.477, 0.0042], ["Ga", 0.5395, 0.2523, 0.9915], ["In", 0.7315, 0.9993, 0.9979], ["Ga", 0.4888, 0.7664, 0.0007], ["In", 0.7793, 0.4966, 0.0001], ["O", 0.2952, 0.0372, 0.528], ["O", 0.637, 0.922, 0.8631], ["O", 0.0584, 0.3073, 0.931], ["Al", 0.2906, 0.0861, 0.5813], ["O", 0.161, 0.5606, 0.4893], ["O", 0.6356, 0.3916, 0.8662], ["Ga", 0.7129, 0.7792, 0.5608], ["O", 0.5349, 0.2998, 0.634], ["Ga", 0.8899, 0.9352, 0.5308], ["Al", 0.9384, 0.9235, 0.7044], ["Ga", 0.2246, 0.8232, 0.5708], ["O", 0.3919, 0.1487, 0.6725], ["Ga", 0.8616, 0.7705, 0.842], ["O", 0.6124, 0.696, 0.5293], ["O", 0.912, 0.0414, 0.743], ["O", 0.2763, 0.9122, 0.6876], ["Ga", 0.3637, 0.7432, 0.7881], ["O", 0.0006, 0.0652, 0.9119], ["Ga", 0.6002, 0.6021, 0.9283], ["O", 0.0035, 0.2243, 0.6174], ["O", 0.837, 0.8079, 0.8972], ["Al", 0.3154, 0.0187, 0.7993], ["Al", 0.8264, 0.5553, 0.617], ["O", 0.092, 0.4222, 0.5779], ["O", 0.9261, 0.2776, 0.5494], ["O", 0.8541, 0.4583, 0.5768], ["Ga", 0.0961, 0.5569, 0.5437], ["Ga", 0.0132, 0.1532, 0.5659], ["O", 0.1706, 0.5, 0.9553], ["O", 0.2624, 0.073, 0.8429], ["O", 0.2701, 0.873, 0.7834], ["Ga", 0.4042, 0.4084, 0.7492], ["Al", 0.922, 0.7944, 0.6265], ["O", 0.549, 0.4123, 0.7301], ["O", 0.8022, 0.074, 0.5337], ["O", 0.8593, 0.166, 0.8447], ["Al", 0.1365, 0.1045, 0.9318], ["O", 0.8714, 0.8339, 0.577], ["Al", 0.8835, 0.1582, 0.8977], ["O", 0.8282, 0.285, 0.919], ["Al", 0.5241, 0.1014, 0.692], ["O", 0.8808, 0.9227, 0.8288], ["Al", 0.4206, 0.3949, 0.9123], ["O", 0.5956, 0.0671, 0.646], ["Ga", 0.3048, 0.4813, 0.5027], ["Al", 0.4162, 0.9478, 0.5303], ["O", 0.4917, 0.8342, 0.6519], ["O", 0.4637, 0.0104, 0.8086], ["Al", 0.4175, 0.8678, 0.6954], ["O", 0.2994, 0.467, 0.5621], ["Ga", 0.5701, 0.9511, 0.7692], ["O", 0.7074, 0.4964, 0.6457], ["O", 0.076, 0.8097, 0.6382], ["O", 0.3983, 0.8221, 0.883], ["O", 0.0817, 0.8968, 0.7149], ["Ga", 0.389, 0.6331, 0.6897], ["O", 0.981, 0.9988, 0.6567], ["O", 0.1226, 0.082, 0.4707], ["O", 0.2329, 0.2054, 0.9119], ["O", 0.7811, 0.4597, 0.7996], ["O", 0.4596, 0.5458, 0.9056], ["O", 0.4855, 0.9791, 0.722], ["Al", 0.4866, 0.9213, 0.8551], ["O", 0.3348, 0.3638, 0.9566], ["Al", 0.2342, 0.436, 0.691], ["Ga", 0.6545, 0.506, 0.7021], ["O", 0.5488, 0.3417, 0.9421], ["O", 0.1181, 0.1412, 0.9839], ["O", 0.7547, 0.6209, 0.7259], ["O", 0.1623, 0.169, 0.5579], ["O", 0.6244, 0.1353, 0.9678], ["Ga", 0.8422, 0.592, 0.7775], ["O", 0.771, 0.2401, 0.7762], ["O", 0.9841, 0.2866, 0.7826], ["Ga", 0.7668, 0.2224, 0.554], ["O", 0.4343, 0.2762, 0.875], ["Al", 0.9636, 0.3642, 0.5977], ["Ga", 0.4671, 0.6847, 0.5427], ["Ga", 0.8566, 0.3121, 0.8191], ["O", 0.1524, 0.1119, 0.6754], ["O", 0.0113, 0.5447, 0.9037], ["O", 0.1173, 0.4827, 0.8177], ["O", 0.1074, 0.3806, 0.7168], ["O", 0.7408, 0.3334, 0.5143], ["Ga", 0.3705, 0.6626, 0.8824], ["Al", 0.648, 0.2948, 0.7485], ["Ga", 0.1154, 0.6313, 0.9346], ["O", 0.4759, 0.5864, 0.5906], ["O", 0.7609, 0.2447, 0.6169], ["O", 0.945, 0.6429, 0.6284], ["Al", 0.8431, 0.9511, 0.7784], ["O", 0.9095, 0.3918, 0.4694], ["O", 0.3642, 0.6324, 0.5053], ["Ga", 0.1244, 0.6605, 0.6344], ["O", 0.3006, 0.6476, 0.6415], ["O", 0.0227, 0.0095, 0.5461], ["Al", 0.3933, 0.281, 0.6418], ["Al", 0.5624, 0.2656, 0.8482], ["O", 0.7254, 0.6718, 0.6043], ["O", 0.2207, 0.9752, 0.9363], ["O", 0.9118, 0.2221, 0.6915], ["O", 0.6347, 0.1502, 0.8688], ["O", 0.3205, 0.5267, 0.7224], ["Ga", 0.7422, 0.045, 0.8456], ["O", 0.9653, 0.5291, 0.7463], ["O", 0.045, 0.7552, 0.9533], ["O", 0.7061, 0.0059, 0.7891], ["Ga", 0.2692, 0.1628, 0.7078], ["Al", 0.2093, 0.9255, 0.7364], ["Al", 0.3049, 0.8512, 0.9273], ["Ga", 0.6298, 0.465, 0.8145], ["Ga", 0.906, 0.9338, 0.9233], ["O", 0.2738, 0.435, 0.8828], ["O", 0.2543, 0.0669, 0.7523], ["Ga", 0.528, 0.9458, 0.6168], ["O", 0.7909, 0.0409, 0.9065], ["O", 0.5432, 0.007, 0.5045], ["O", 0.3202, 0.6304, 0.8278], ["O", 0.2457, 0.7092, 0.9145], ["Al", 0.3434, 0.5316, 0.608], ["O", 0.6369, 0.9119, 0.5785], ["O", 0.3918, 0.8799, 0.4784], ["O", 0.3825, 0.8144, 0.5588], ["O", 0.6349, 0.8106, 0.7442], ["Al", 0.2026, 0.3609, 0.9258], ["O", 0.6259, 0.1518, 0.564], ["Al", 0.6173, 0.192, 0.6158], ["Ga", 0.8009, 0.318, 0.6645], ["O", 0.4541, 0.0319, 0.8959], ["O", 0.3919, 0.7479, 0.7295], ["Al", 0.0003, 0.5257, 0.8508], ["O", 0.725, 0.5039, 0.9376], ["O", 0.3227, 0.4191, 0.6447], ["Al", 0.6847, 0.8295, 0.9037], ["O", 0.5007, 0.8045, 0.8083], ["O", 0.7462, 0.8715, 0.513], ["Al", 0.6599, 0.0152, 0.5387], ["Ga", 0.8941, 0.1964, 0.7466], ["Ga", 0.5974, 0.6, 0.6244], ["O", 0.3188, 0.2308, 0.5984], ["O", 0.946, 0.6441, 0.8246], ["O", 0.6041, 0.1738, 0.725], ["O", 0.1681, 0.8511, 0.5178], ["O", 0.9176, 0.4249, 0.649], ["Al", 0.7614, 0.7702, 0.7163], ["O", 0.312, 0.3123, 0.7135], ["O", 0.6423, 0.9174, 0.9448], ["O", 0.3347, 0.3951, 0.797], ["Al", 0.8717, 0.4186, 0.5226], ["O", 0.9186, 0.4049, 0.9766], ["O", 0.2112, 0.9604, 0.6046], ["O", 0.7535, 0.7085, 0.8066], ["Al", 0.6139, 0.7178, 0.7891], ["O", 0.9596, 0.5465, 0.5154], ["O", 0.5394, 0.6044, 0.6775], ["O", 0.1273, 0.5399, 0.6694], ["O", 0.5561, 0.5827, 0.7925], ["O", 0.8678, 0.836, 0.7461], ["Al", 0.0108, 0.1442, 0.6623], ["O", 0.6269, 0.7029, 0.8885], ["O", 0.5866, 0.6656, 0.9781], ["O", 0.431, 0.0205, 0.5825], ["Al", 0.9432, 0.402, 0.9209], ["Al", 0.2667, 0.4797, 0.831], ["O", 0.8831, 0.9036, 0.9777], ["O", 0.4076, 0.4114, 0.4691], ["Ga", 0.2214, 0.3207, 0.5637], ["Ga", 0.691, 0.3602, 0.9183], ["O", 0.7453, 0.3735, 0.712], ["O", 0.226, 0.3355, 0.5067], ["O", 0.9239, 0.3995, 0.861], ["Al", 0.1414, 0.9434, 0.6569], ["O", 0.8399, 0.8273, 0.6724], ["O", 0.9314, 0.9082, 0.4748], ["Ga", 0.3465, 0.1439, 0.881], ["Ga", 0.6016, 0.0574, 0.9183], ["O", 0.3742, 0.8466, 0.975], ["Ga", 0.0635, 0.4141, 0.7699], ["Al", 0.1535, 0.0056, 0.5159], ["O", 0.5732, 0.318, 0.798], ["Ga", 0.9983, 0.4826, 0.693], ["O", 0.1595, 0.6708, 0.5776]]}, "structure_after_r2scan": {"lattice_angstrom": [[11.782, 0.0, 0.0], [0.0, 11.782, 0.0], [0.0, 0.0, 32.549]], "sites_fractional": [["Ga", 0.012, 0.9954, 0.4398], ["In", 0.2335, 0.2272, 0.457], ["Ga", 0.0106, 0.4998, 0.4607], ["In", 0.2638, 0.7426, 0.4704], ["Ga", 0.4872, 0.965, 0.452], ["In", 0.7693, 0.2767, 0.4532], ["Ga", 0.4723, 0.4815, 0.4327], ["In", 0.7865, 0.7976, 0.4562], ["As", 0.1164, 0.3698, 0.4096], ["As", 0.3888, 0.1208, 0.4127], ["As", 0.1321, 0.8543, 0.4076], ["As", 0.3749, 0.641, 0.4052], ["As", 0.6228, 0.3705, 0.4036], ["As", 0.8828, 0.1302, 0.407], ["As", 0.6211, 0.8667, 0.4077], ["As", 0.8956, 0.6345, 0.4147], ["Ga", 0.0024, 0.2547, 0.3621], ["In", 0.2529, 0.9988, 0.3642], ["Ga", 0.0036, 0.7497, 0.3627], ["In", 0.2461, 0.497, 0.3629], ["Ga", 0.4968, 0.2436, 0.3623], ["In", 0.7485, 0.0012, 0.3621], ["Ga", 0.5009, 0.7496, 0.3603], ["In", 0.7608, 0.5114, 0.3641], ["As", 0.1151, 0.125, 0.3167], ["As", 0.385, 0.375, 0.3167], ["As", 0.1151, 0.625, 0.3167], ["As", 0.385, 0.875, 0.3167], ["As", 0.6151, 0.125, 0.3167], ["As", 0.885, 0.375, 0.3167], ["As", 0.6151, 0.625, 0.3167], ["As", 0.885, 0.875, 0.3167], ["Ga", 0.0, 0.0, 0.2715], ["In", 0.25, 0.25, 0.2715], ["Ga", 0.0, 0.5, 0.2715], ["In", 0.25, 0.75, 0.2715], ["Ga", 0.5, 0.0, 0.2715], ["In", 0.75, 0.25, 0.2715], ["Ga", 0.5, 0.5, 0.2715], ["In", 0.75, 0.75, 0.2715], ["As", 0.1151, 0.375, 0.2262], ["As", 0.385, 0.125, 0.2262], ["As", 0.1151, 0.875, 0.2262], ["As", 0.385, 0.625, 0.2262], ["As", 0.6151, 0.375, 0.2262], ["As", 0.885, 0.125, 0.2262], ["As", 0.6151, 0.875, 0.2262], ["As", 0.885, 0.625, 0.2262], ["Ga", 0.0, 0.25, 0.181], ["In", 0.25, 0.0, 0.181], ["Ga", 0.0, 0.75, 0.181], ["In", 0.25, 0.5, 0.181], ["Ga", 0.5, 0.25, 0.181], ["In", 0.75, 0.0, 0.181], ["Ga", 0.5, 0.75, 0.181], ["In", 0.75, 0.5, 0.181], ["As", 0.1151, 0.125, 0.1357], ["As", 0.385, 0.375, 0.1357], ["As", 0.1151, 0.625, 0.1357], ["As", 0.385, 0.875, 0.1357], ["As", 0.6151, 0.125, 0.1357], ["As", 0.885, 0.375, 0.1357], ["As", 0.6151, 0.625, 0.1357], ["As", 0.885, 0.875, 0.1357], ["Ga", 0.9916, 0.0105, 0.0881], ["In", 0.2539, 0.2453, 0.0894], ["Ga", 0.0013, 0.5027, 0.0899], ["In", 0.2476, 0.748, 0.0903], ["Ga", 0.4967, 0.0061, 0.09], ["In", 0.7526, 0.2469, 0.0884], ["Ga", 0.5006, 0.4993, 0.0899], ["In", 0.7464, 0.7522, 0.0904], ["As", 0.1155, 0.3716, 0.0475], ["As", 0.3934, 0.1313, 0.0389], ["As", 0.1113, 0.8801, 0.0476], ["As", 0.3841, 0.6222, 0.0455], ["As", 0.6197, 0.3766, 0.0426], ["As", 0.8779, 0.1291, 0.0375], ["As", 0.6034, 0.875, 0.0478], ["As", 0.8873, 0.6357, 0.0441], ["Ga", 0.0126, 0.2628, 0.9944], ["In", 0.2467, 0.9984, 0.0021], ["Ga", 0.9758, 0.7875, 0.0014], ["In", 0.2722, 0.4721, 0.0042], ["Ga", 0.5326, 0.2421, 0.992], ["In", 0.725, 0.9927, 0.9974], ["Ga", 0.4854, 0.7618, 0.0006], ["In", 0.7752, 0.4897, 0.0012], ["O", 0.2835, 0.0282, 0.5318], ["O", 0.6278, 0.9095, 0.8638], ["O", 0.0508, 0.2976, 0.9312], ["Al", 0.2862, 0.0759, 0.5854], ["O", 0.1555, 0.5497, 0.4913], ["O", 0.6284, 0.3812, 0.8673], ["Ga", 0.7096, 0.7688, 0.5613], ["O", 0.528, 0.2479, 0.6532], ["Ga", 0.8859, 0.9281, 0.5315], ["Al", 0.9255, 0.904, 0.7045], ["Ga", 0.22, 0.8106, 0.5719], ["O", 0.366, 0.1183, 0.6701], ["Ga", 0.8427, 0.7546, 0.8422], ["O", 0.6099, 0.6846, 0.53], ["O", 0.8919, 0.0227, 0.7423], ["O", 0.2668, 0.8943, 0.6898], ["Ga", 0.3532, 0.7299, 0.7897], ["O", 0.993, 0.054, 0.9124], ["Ga", 0.5926, 0.591, 0.9288], ["O", 0.9809, 0.209, 0.6182], ["O", 0.8274, 0.7964, 0.8975], ["Al", 0.2983, 0.0057, 0.8007], ["Al", 0.8182, 0.5426, 0.6176], ["O", 0.0886, 0.4126, 0.5819], ["O", 0.9238, 0.2687, 0.5491], ["O", 0.8459, 0.4436, 0.5782], ["Ga", 0.092, 0.543, 0.5456], ["Ga", 0.0112, 0.1451, 0.5657], ["O", 0.1619, 0.4916, 0.9556], ["O", 0.2478, 0.0613, 0.8444], ["O", 0.2575, 0.8594, 0.7852], ["Ga", 0.3926, 0.396, 0.7494], ["Al", 0.915, 0.7811, 0.6267], ["O", 0.5369, 0.3961, 0.7309], ["O", 0.7963, 0.0636, 0.538], ["O", 0.8494, 0.1541, 0.8454], ["Al", 0.1289, 0.094, 0.9323], ["O", 0.8678, 0.823, 0.5769], ["Al", 0.8751, 0.1459, 0.8984], ["O", 0.8199, 0.2726, 0.9203], ["Al", 0.5075, 0.1026, 0.688], ["O", 0.8602, 0.9082, 0.8281], ["Al", 0.4122, 0.3838, 0.9132], ["O", 0.5928, 0.0425, 0.6486], ["Ga", 0.2955, 0.4691, 0.5028], ["Al", 0.4071, 0.9391, 0.5317], ["O", 0.4787, 0.8129, 0.6533], ["O", 0.4485, 0.0057, 0.8086], ["Al", 0.412, 0.8545, 0.698], ["O", 0.2941, 0.4602, 0.5624], ["Ga", 0.5541, 0.0163, 0.7659], ["O", 0.6979, 0.4835, 0.6458], ["O", 0.0671, 0.7943, 0.6402], ["O", 0.3904, 0.8101, 0.8837], ["O", 0.0694, 0.8833, 0.7158], ["Ga", 0.3806, 0.6223, 0.6906], ["O", 0.9653, 0.9796, 0.6566], ["O", 0.1218, 0.073, 0.4714], ["O", 0.2261, 0.1951, 0.9129], ["O", 0.7681, 0.4436, 0.7991], ["O", 0.4514, 0.5347, 0.9065], ["O", 0.4759, 0.9732, 0.7198], ["Al", 0.4795, 0.904, 0.8528], ["O", 0.326, 0.3548, 0.9574], ["Al", 0.2265, 0.424, 0.69], ["Ga", 0.6448, 0.4888, 0.7023], ["O", 0.5409, 0.3313, 0.9428], ["O", 0.1122, 0.1317, 0.9844], ["O", 0.7536, 0.5967, 0.7241], ["O", 0.1599, 0.1658, 0.5718], ["O", 0.6159, 0.1248, 0.9673], ["Ga", 0.8307, 0.5766, 0.7774], ["O", 0.7572, 0.2234, 0.7762], ["O", 0.9713, 0.2712, 0.7826], ["Ga", 0.7581, 0.2119, 0.5559], ["O", 0.426, 0.2647, 0.8759], ["Al", 0.9581, 0.3525, 0.5985], ["Ga", 0.4636, 0.6719, 0.5423], ["Ga", 0.8447, 0.2985, 0.8194], ["O", 0.1344, 0.0941, 0.6757], ["O", 0.0014, 0.5331, 0.9038], ["O", 0.1051, 0.468, 0.819], ["O", 0.1042, 0.3649, 0.7179], ["O", 0.734, 0.3211, 0.516], ["Ga", 0.3611, 0.651, 0.883], ["Al", 0.6338, 0.2822, 0.7507], ["Ga", 0.1054, 0.6219, 0.9344], ["O", 0.4706, 0.5772, 0.5915], ["O", 0.7457, 0.2348, 0.6177], ["O", 0.9385, 0.629, 0.6274], ["Al", 0.8222, 0.9309, 0.7771], ["O", 0.8978, 0.387, 0.4697], ["O", 0.366, 0.617, 0.5038], ["Ga", 0.1143, 0.6459, 0.6349], ["O", 0.2916, 0.6348, 0.6429], ["O", 0.022, 0.0028, 0.5451], ["Al", 0.3801, 0.2655, 0.648], ["Al", 0.5554, 0.255, 0.8502], ["O", 0.7196, 0.6617, 0.6055], ["O", 0.2133, 0.9651, 0.9365], ["O", 0.8996, 0.2055, 0.6925], ["O", 0.6262, 0.1365, 0.8688], ["O", 0.3117, 0.5119, 0.722], ["Ga", 0.7357, 0.029, 0.8468], ["O", 0.9573, 0.5088, 0.7481], ["O", 0.0342, 0.7475, 0.9521], ["O", 0.6912, 0.9949, 0.7896], ["Ga", 0.2522, 0.143, 0.7075], ["Al", 0.1972, 0.9081, 0.7377], ["Al", 0.2979, 0.8414, 0.9278], ["Ga", 0.6188, 0.4578, 0.8159], ["Ga", 0.9, 0.9206, 0.9236], ["O", 0.266, 0.4222, 0.8831], ["O", 0.2383, 0.0525, 0.7533], ["Ga", 0.5195, 0.9244, 0.6187], ["O", 0.7844, 0.0275, 0.907], ["O", 0.5352, 0.997, 0.5068], ["O", 0.3088, 0.6146, 0.8287], ["O", 0.2376, 0.6989, 0.9155], ["Al", 0.3373, 0.5239, 0.6084], ["O", 0.6299, 0.8974, 0.5802], ["O", 0.381, 0.8768, 0.4791], ["O", 0.377, 0.8012, 0.5583], ["O", 0.6232, 0.7833, 0.7393], ["Al", 0.1945, 0.3505, 0.9265], ["O", 0.6162, 0.1389, 0.5661], ["Al", 0.6096, 0.1679, 0.6184], ["Ga", 0.7948, 0.3042, 0.6647], ["O", 0.4444, 0.0187, 0.8949], ["O", 0.3809, 0.7336, 0.7314], ["Al", 0.9874, 0.5131, 0.8512], ["O", 0.7176, 0.4937, 0.9385], ["O", 0.3183, 0.4088, 0.6442], ["Al", 0.6748, 0.8176, 0.9046], ["O", 0.4859, 0.7883, 0.8113], ["O", 0.7397, 0.8661, 0.5141], ["Al", 0.6534, 0.0017, 0.5404], ["Ga", 0.8824, 0.1781, 0.7476], ["Ga", 0.5905, 0.5942, 0.626], ["O", 0.3364, 0.2238, 0.5981], ["O", 0.9311, 0.6302, 0.8248], ["O", 0.5671, 0.1543, 0.7346], ["O", 0.1648, 0.8349, 0.5182], ["O", 0.9096, 0.4113, 0.6507], ["Al", 0.75, 0.748, 0.7152], ["O", 0.3096, 0.2932, 0.7075], ["O", 0.6319, 0.9062, 0.9453], ["O", 0.3108, 0.3784, 0.7944], ["Al", 0.8653, 0.4064, 0.5236], ["O", 0.9117, 0.396, 0.9772], ["O", 0.2049, 0.9438, 0.6068], ["O", 0.7379, 0.6933, 0.8057], ["Al", 0.5983, 0.712, 0.7863], ["O", 0.9551, 0.5329, 0.5181], ["O", 0.5291, 0.5858, 0.6784], ["O", 0.1179, 0.526, 0.6704], ["O", 0.5447, 0.5716, 0.7915], ["O", 0.8557, 0.8161, 0.7459], ["Al", 0.9932, 0.1247, 0.6618], ["O", 0.6215, 0.6899, 0.8886], ["O", 0.5824, 0.6604, 0.9777], ["O", 0.4241, 0.0045, 0.585], ["Al", 0.9347, 0.3906, 0.9217], ["Al", 0.2547, 0.4654, 0.8314], ["O", 0.8757, 0.8959, 0.9783], ["O", 0.3843, 0.3967, 0.4646], ["Ga", 0.2248, 0.3113, 0.5671], ["Ga", 0.684, 0.3499, 0.9197], ["O", 0.7265, 0.3493, 0.7112], ["O", 0.2182, 0.3207, 0.5102], ["O", 0.9114, 0.3872, 0.8614], ["Al", 0.1327, 0.927, 0.6583], ["O", 0.8314, 0.8069, 0.6723], ["O", 0.9256, 0.9048, 0.4754], ["Ga", 0.337, 0.1314, 0.8814], ["Ga", 0.5892, 0.0441, 0.9183], ["O", 0.3682, 0.8403, 0.9754], ["Ga", 0.0579, 0.3956, 0.7712], ["Al", 0.1497, 0.986, 0.5142], ["O", 0.5611, 0.308, 0.7999], ["Ga", 0.9912, 0.4669, 0.6949], ["O", 0.1539, 0.6596, 0.5788]]}, "definitions": "The barrier for holes is the channel's valence edge less the insulator's, and that for electrons is the insulator's conduction edge less the channel's. By our own rule, the glass's valence edge passes over one filled level for every 20 anions, which in oxides usually puts it 0.2 to 0.7 eV under the highest, and with nitrogen can put it further. Its conduction edge passes over up to as many empty levels that are spread over fewer than ten atoms.", "run_times": ["r²SCAN and HSE06 on the channel's crystal in our DFT code (8 atoms): 279 s on 16 vCPUs (AMD EPYC).", "melt, quench and vibrations of the glass with PET-MAD, 6 runs (125 atoms): 2,563 to 3,198 s each on 4 vCPUs (AMD EPYC).", "r²SCAN relaxation of the glass in our DFT code, 6 runs (125 atoms): 83 to 258 s each on 16 vCPUs (AMD EPYC).", "levels of the glass in our DFT code, once with HSE06 and twice with dielectric-dependent PBE0, 6 runs (125 atoms): 264 to 330 s each on 16 vCPUs (AMD EPYC).", "melt and quench of the insulator on the channel with PET-MAD, 10 runs (270 atoms): 1,640 to 2,288 s each on 16 vCPUs (AMD EPYC).", "r²SCAN relaxation of the stack in our DFT code, 10 runs (270 atoms): 268 to 981 s each on 16 vCPUs (AMD EPYC, Intel Xeon)."]}